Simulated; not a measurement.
{"material": "ZrO2 with In on 6.25% of the cation sites and compensating vacancies on 1.56% of the O sites, as a (001) film at 0% biaxial strain", "wanted": "its permittivity, stiffness and piezoelectric constants", "series": ["ZrO2 with 2 X on cation sites and 1 anion vacancy, in a cell of 32 formula units, as a (001) film at 0% strain: the element X changes", "Fluorite oxides with 2 In on cation sites and 1 anion vacancy, in a cell of 32 formula units, as a (001) film at 0% strain: the host changes", "ZrO2 with 2 In on cation sites and 1 anion vacancy, in a cell of 32 formula units, as a (001) film: the strain changes"], "method": "Plane-wave PAW DFT in our DFT code, at 0 K, in a neutral periodic cell of 32 formula units, Zr30In2O63, with a smooth cutoff centred at 570 eV (510 in HSE06). Structures were searched with the learned potential PET-MAD, and relaxed on the forces of r²SCAN+rVV10. The cations are in one fixed quasi-random arrangement. Vacancies and guest anions are on the lowest sites that a search of each stress-free phase found. The search for the tetragonal phase leans against forms in which Hf and Zr lose their eighth bond, so such a form can lie lower. The film is a bulk cell with no surfaces, whose plane is held at this strain from the same composition's stress-free polar phase (positive is tensile). It can stretch and shear out of that plane. The other phases are clamped to that plane, each in the lowest of the orientations that fit it best. One that wasn't found may last in an orientation that fits less well. Values in r²SCAN, PBEsol and LDA are each relaxed again in that functional, on its own lattice. Gaps are between the last filled and the first empty level on four k-points that include Γ, after a search for lower electronic states, and HSE06's are on the r²SCAN+rVV10 structures. Optical permittivities and Born charges are by perturbation theory, on k-points that our DFT code refines. The ions' harmonic response, the stiffness and the Berry phases are by finite differences on the k-point (¼, ¼, ¼).", "definitions": "Permittivities are relative and at fixed strain, stiffnesses are at fixed field, and piezoelectric constants are the proper ones. All are those of one domain, with no part from moving walls, hopping defects or a change of phase. Axes 1, 2 and 3 are x, y and z, which lie along or near each cell's a, b and c. In the polar phase a is the long axis, and c points along the polarisation as counted from the fluorite structure. The tetragonal phase has a cell like the fluorite's, and its fourfold axis is that of its largest shift, which is usually a. d33f is along the normal of the film, with the plane across it clamped. A mean is a third of the trace. Stiffnesses are the slopes of the stress in the strained state, and C13 is that of σ3. The effective polar frequency is that at which one vibration with all the Born charges' strength would give the ions' part of the permittivity. The shifts are means along axis 3, for a field or a strain along it, and linearity is tested only there. Coordinations are Hoppe's effective ones.", "known_errors": ["Mean errors of r²SCAN+rVV10 against measurements at room temperature, with marks that were set beforehand: monoclinic and polar fluorites' static permittivity, 17% on 4 values (mark 25%); bulk yttria-stabilised zirconia's static permittivity, 21% on 4 values (mark 20%) and 44% on 1 change with doping, which misses; doped tetragonal and cubic films' static permittivity, 41% on 6 values (mark 25%), which misses; yttria-stabilised zirconia's optical permittivity, 9% on 1 value (mark 10%).", "For HfO2 and its alloys alone, the sizes were off by these amounts: static permittivity −31 to +145% (8 values).", "For ZrO2 and its alloys alone, the sizes were off by these amounts: static permittivity −11 to +27% (6 values); optical permittivity +9% (1 value).", "Laboratories differ by up to about half on these permittivities. Stiffnesses, piezoelectric constants, strained films and uncompensated vacancies weren't checked against measurements.", "Against denser k-meshes, in one or two doped cells, the semilocal permittivities, stiffnesses and e33 moved by 0.2% at most, and the shears' e by under 2%, but the one k-point splits tetragonal HfO2's two equal principal values by up to 6%.", "In 16 polar cells VASP, along our DFT code's patterns of shifts, differed on average by 2.9% in the ions' part of ε33, 3.7% in e33 and 0.6% in C33.", "In 3 doped hafnias, the standard deviation between two or three quasi-random arrangements was 0 to 2% in the monoclinic phase's mean static permittivity, 1 to 5% in the polar one's, 18 to 39% in the tetragonal one's and 7 to 43% in e33.", "In 5 doped zirconias, the standard deviation between two or three quasi-random arrangements was 0 to 1% in the monoclinic phase's mean static permittivity, 1 to 10% in the polar one's, 2 to 7% in the tetragonal one's and 3 to 32% in e33."], "phases": {"polar orthorhombic (Pca2₁)": {"mean_static_permittivity": {"r²SCAN+rVV10": 24.6, "r²SCAN": 25.4, "PBEsol": 25.9, "LDA": 24.3}, "static_permittivity_normal_to_the_film": {"r²SCAN+rVV10": 27.2, "r²SCAN": 28.1, "PBEsol": 28.0, "LDA": 26.3}, "static_permittivity_11_22_33": {"r²SCAN+rVV10": [20.8, 25.8, 27.2], "r²SCAN": [21.3, 26.8, 28.1], "PBEsol": [22.1, 27.7, 28.0], "LDA": [20.8, 25.7, 26.3]}, "mean_optical_permittivity": {"r²SCAN+rVV10": 5.0, "r²SCAN": 4.98, "PBEsol": 5.46, "LDA": 5.44}, "e33_C_per_m2": {"r²SCAN+rVV10": -1.36, "r²SCAN": -1.21, "PBEsol": -1.29, "LDA": -1.49}, "e31_C_per_m2": {"r²SCAN+rVV10": -1.42, "r²SCAN": -1.68, "PBEsol": -1.35, "LDA": -0.98}, "e32_C_per_m2": {"r²SCAN+rVV10": -1.61, "r²SCAN": -1.6, "PBEsol": -1.51, "LDA": -1.46}, "e15_C_per_m2": {"r²SCAN+rVV10": -0.15, "r²SCAN": -0.2, "PBEsol": -0.15, "LDA": -0.07}, "e24_C_per_m2": {"r²SCAN+rVV10": 0.7, "r²SCAN": 0.7, "PBEsol": 0.74, "LDA": 0.75}, "d33f_pm_per_V": {"r²SCAN+rVV10": -3.59, "r²SCAN": -3.18, "PBEsol": -3.54, "LDA": -3.93}, "C11_C22_C33_GPa": {"r²SCAN+rVV10": [360, 379, 378], "r²SCAN": [340, 377, 380], "PBEsol": [348, 365, 365], "LDA": [383, 384, 378]}, "C23_C13_C12_GPa": {"r²SCAN+rVV10": [129, 113, 145], "r²SCAN": [128, 105, 135], "PBEsol": [127, 113, 143], "LDA": [136, 129, 162]}, "C44_C55_C66_GPa": {"r²SCAN+rVV10": [82, 79, 112], "r²SCAN": [80, 74, 107], "PBEsol": [76, 75, 106], "LDA": [80, 83, 115]}, "gap_eV": {"r²SCAN+rVV10": 3.84, "r²SCAN": 3.9, "PBEsol": 3.42, "LDA": 3.41, "HSE06": 4.96}, "lattice_constants_A": {"r²SCAN+rVV10": [5.269, 5.069, 5.1], "r²SCAN": [5.285, 5.08, 5.114], "PBEsol": [5.257, 5.06, 5.089], "LDA": [5.212, 5.025, 5.049]}, "what_explains_them_in_r²SCAN+rVV10": {"angles_deg": [90.2, 89.9, 90.0], "volume_per_cation_site_A3": 34.05, "density_g_per_cm3": 6.056, "by_element": {"In": {"coordination": 6.2, "bond_A": 2.185, "bader_charge_e": 2.0, "mean_born_charge_e": 3.66, "shift_against_O_pm_per_MV_per_cm": 1.0, "shift_against_O_pm_per_percent_of_strain": -1.21}, "Zr": {"coordination": 6.7, "bond_A": 2.144, "bader_charge_e": 2.69, "mean_born_charge_e": 5.34, "shift_against_O_pm_per_MV_per_cm": 0.92, "shift_against_O_pm_per_percent_of_strain": -1.03}, "O": {"coordination": 3.4, "bond_A": 2.145, "bader_charge_e": -1.34, "mean_born_charge_e": -2.66}}, "mean_stress_in_the_plane_GPa": 0.0, "anions'_mean_polar_shift_A": 0.267, "vacancies'_and_guest_anions'_sites": [{"what": "anion vacancy", "bonded_sites": ["In", "Zr", "Zr"], "nearest_dopant_A": 2.2}], "effective_polar_frequency_per_cm": 303, "ions'_part_of_the_permittivity_33": {"linear": 22.3, "between fields of ±1 MV/cm": 22.3}, "with_the_ions_clamped": {"e33_C_per_m2": 0.61, "C33_GPa": 422}, "ions'_part_of_e33_C_per_m2": {"linear": -1.97, "between strains of ±0.5%": -1.97}}}, "tetragonal (P4₂/nmc)": {"orientation": "It has its fourfold axis in the film's plane.", "mean_static_permittivity": {"r²SCAN+rVV10": 50.6, "r²SCAN": 56.2, "PBEsol": 55.9, "LDA": 44.7}, "static_permittivity_normal_to_the_film": {"r²SCAN+rVV10": 68.3, "r²SCAN": 78.7, "PBEsol": 76.1, "LDA": 57.7}, "static_permittivity's_principal_values": {"r²SCAN+rVV10": [18.8, 61.5, 71.4], "r²SCAN": [18.7, 68.4, 81.5], "PBEsol": [20.1, 67.7, 80.0], "LDA": [20.4, 54.3, 59.4]}, "mean_optical_permittivity": {"r²SCAN+rVV10": 5.03, "r²SCAN": 5.0, "PBEsol": 5.5, "LDA": 5.5}, "gap_eV": {"r²SCAN+rVV10": 4.07, "r²SCAN": 4.08, "PBEsol": 3.53, "LDA": 3.56, "HSE06": 5.15}, "lattice_constants_A": {"r²SCAN+rVV10": [5.269, 5.069, 5.082], "r²SCAN": [5.285, 5.08, 5.097], "PBEsol": [5.257, 5.06, 5.071], "LDA": [5.212, 5.025, 5.027]}, "share_of_Hf_and_Zr_with_eight_bonds_of_those_that_vacancies_allow": {"r²SCAN+rVV10": 1.0, "r²SCAN": 1.0, "PBEsol": 1.0, "LDA": 1.0}, "what_explains_them_in_r²SCAN+rVV10": {"angles_deg": [89.8, 89.8, 90.0], "volume_per_cation_site_A3": 33.94, "density_g_per_cm3": 6.077, "by_element": {"In": {"coordination": 6.0, "bond_A": 2.196, "bader_charge_e": 2.0, "mean_born_charge_e": 3.63, "shift_against_O_pm_per_MV_per_cm": 2.54}, "Zr": {"coordination": 6.4, "bond_A": 2.148, "bader_charge_e": 2.69, "mean_born_charge_e": 5.39, "shift_against_O_pm_per_MV_per_cm": 2.62}, "O": {"coordination": 3.2, "bond_A": 2.15, "bader_charge_e": -1.35, "mean_born_charge_e": -2.68}}, "mean_stress_in_the_plane_GPa": 1.5, "anions'_mean_tetragonal_shift_along_a_b_c_A": [0.27, 0.0, 0.01], "vacancies'_and_guest_anions'_sites": [{"what": "anion vacancy", "bonded_sites": ["In", "Zr", "Zr", "Zr"], "nearest_dopant_A": 2.1}], "effective_polar_frequency_per_cm": 200, "ions'_part_of_the_permittivity_33": {"linear": 63.1, "between fields of ±1 MV/cm": 62.7}}}, "monoclinic (P2₁/c)": {"orientation": "It has its long axis (when stress-free) along the film's normal and its twofold axis in the film's plane.", "mean_static_permittivity": {"r²SCAN+rVV10": 19.4, "r²SCAN": 19.8, "PBEsol": 20.3, "LDA": 19.1}, "static_permittivity_normal_to_the_film": {"r²SCAN+rVV10": 16.3, "r²SCAN": 16.6, "PBEsol": 16.9, "LDA": 16.0}, "static_permittivity's_principal_values": {"r²SCAN+rVV10": [16.0, 20.8, 21.4], "r²SCAN": [16.3, 21.4, 21.8], "PBEsol": [16.7, 21.8, 22.5], "LDA": [15.7, 20.3, 21.3]}, "mean_optical_permittivity": {"r²SCAN+rVV10": 4.86, "r²SCAN": 4.82, "PBEsol": 5.27, "LDA": 5.26}, "gap_eV": {"r²SCAN+rVV10": 3.81, "r²SCAN": 3.86, "PBEsol": 3.35, "LDA": 3.35, "HSE06": 4.91}, "lattice_constants_A": {"r²SCAN+rVV10": [5.269, 5.069, 5.29], "r²SCAN": [5.285, 5.08, 5.32], "PBEsol": [5.257, 5.06, 5.297], "LDA": [5.212, 5.025, 5.25]}, "what_explains_them_in_r²SCAN+rVV10": {"angles_deg": [98.5, 90.0, 90.0], "volume_per_cation_site_A3": 34.93, "density_g_per_cm3": 5.904, "by_element": {"In": {"coordination": 6.1, "bond_A": 2.174, "bader_charge_e": 1.99, "mean_born_charge_e": 3.56, "shift_against_O_pm_per_MV_per_cm": 0.53}, "Zr": {"coordination": 6.6, "bond_A": 2.138, "bader_charge_e": 2.68, "mean_born_charge_e": 5.27, "shift_against_O_pm_per_MV_per_cm": 0.46}, "O": {"coordination": 3.4, "bond_A": 2.14, "bader_charge_e": -1.34, "mean_born_charge_e": -2.62}}, "mean_stress_in_the_plane_GPa": -0.7, "vacancies'_and_guest_anions'_sites": [{"what": "anion vacancy", "bonded_sites": ["In", "Zr", "Zr"], "nearest_dopant_A": 2.1}], "effective_polar_frequency_per_cm": 347, "ions'_part_of_the_permittivity_33": {"linear": 11.6, "between fields of ±1 MV/cm": 11.6}}}}, "r²SCAN+rVV10_structure_of_the_polar_phase": {"cell_A": [[10.538, 0.0, 0.0], [0.0, 10.138, 0.0], [0.015, -0.038, 10.2]], "fractional_positions": {"In": "0.9894 0.9872 0.0130; 0.7658 0.4965 0.7449", "Zr": "0.9843 0.9915 0.5020; 0.0140 0.7609 0.7520; 0.0157 0.7586 0.2507; 0.9833 0.4919 0.0008; 0.9849 0.4966 0.4939; 0.0247 0.2787 0.7409; 0.0141 0.2568 0.2500; 0.7480 0.9840 0.7423; 0.7648 0.9904 0.2485; 0.7348 0.7580 0.9969; 0.7332 0.7554 0.4954; 0.7651 0.4909 0.2497; 0.7381 0.2586 0.0015; 0.7373 0.2597 0.5027; 0.4838 0.9923 0.0016; 0.4818 0.9912 0.4992; 0.5124 0.7547 0.7494; 0.5150 0.7571 0.2479; 0.4867 0.4875 0.0028; 0.4856 0.4898 0.5007; 0.5175 0.2590 0.7520; 0.5168 0.2573 0.2515; 0.2635 0.9908 0.7536; 0.2651 0.9902 0.2514; 0.2356 0.7564 0.0005; 0.2336 0.7584 0.5024; 0.2703 0.4945 0.7524; 0.2656 0.4911 0.2504; 0.2325 0.2574 0.0017; 0.2366 0.2565 0.4978", "O": "0.8658 0.8847 0.8709; 0.8799 0.8554 0.6241; 0.8654 0.8582 0.3755; 0.8804 0.8469 0.1270; 0.9334 0.5953 0.8256; 0.8169 0.5912 0.5548; 0.9347 0.5888 0.3140; 0.8141 0.5878 0.0661; 0.8807 0.3359 0.8745; 0.8882 0.3620 0.6189; 0.8647 0.3557 0.3728; 0.8842 0.3590 0.1255; 0.8281 0.0995 0.5928; 0.9313 0.0918 0.3278; 0.8194 0.0945 0.0764; 0.6084 0.8937 0.8721; 0.6284 0.8904 0.6198; 0.6134 0.8934 0.3718; 0.6344 0.8937 0.1214; 0.6851 0.6713 0.8154; 0.5653 0.6582 0.5687; 0.6836 0.6607 0.3156; 0.5682 0.6589 0.0677; 0.6164 0.3890 0.8782; 0.6334 0.3903 0.6246; 0.6167 0.3924 0.3759; 0.6340 0.3926 0.1271; 0.6898 0.1538 0.8261; 0.5734 0.1521 0.5777; 0.6826 0.1561 0.3274; 0.5688 0.1577 0.0744; 0.3639 0.8560 0.8746; 0.3811 0.8572 0.6251; 0.3642 0.8552 0.3747; 0.3862 0.8566 0.1244; 0.4360 0.5878 0.8226; 0.3179 0.5909 0.5717; 0.4345 0.5891 0.3192; 0.3183 0.5894 0.0711; 0.3664 0.3540 0.8751; 0.3859 0.3548 0.6256; 0.3662 0.3563 0.3749; 0.3844 0.3539 0.1257; 0.4280 0.0938 0.8233; 0.3174 0.0918 0.5737; 0.4318 0.0918 0.3237; 0.3162 0.0901 0.0716; 0.1152 0.8937 0.8771; 0.1317 0.8963 0.6269; 0.1153 0.8933 0.3777; 0.1401 0.8859 0.1310; 0.1852 0.6631 0.8171; 0.0655 0.6620 0.5721; 0.1824 0.6565 0.3248; 0.0682 0.6572 0.0707; 0.1230 0.4018 0.8728; 0.1367 0.3977 0.6234; 0.1160 0.3915 0.3737; 0.1348 0.3936 0.1241; 0.1621 0.1535 0.8245; 0.0697 0.1605 0.5728; 0.1826 0.1573 0.3230; 0.0695 0.1620 0.0756"}}, "run_times": ["one phase's search with PET-MAD, and its r²SCAN+rVV10 relaxations in our DFT code, 6 runs (95 atoms): 459 to 1,641 s each on 8 vCPUs (AMD EPYC).", "one phase's r²SCAN+rVV10 relaxations in our DFT code as a clamped film, with starts and steps from PET-MAD, 3 runs (95 atoms): 103 to 295 s each on 8 vCPUs (AMD EPYC, Intel Xeon).", "r²SCAN+rVV10 relaxations and responses to fields and strains, for 3 phases, in our DFT code (95 atoms): 173 s on one H100.", "the phases relaxed again in r²SCAN, in our DFT code, with steps from PET-MAD (95 atoms): 187 s on 8 vCPUs (AMD EPYC).", "r²SCAN relaxations and responses to fields and strains, for 3 phases, in our DFT code (95 atoms): 97 s on one H100.", "the phases relaxed again in PBEsol, in our DFT code, with steps from PET-MAD (95 atoms): 128 s on 8 vCPUs (AMD EPYC).", "PBEsol relaxations and responses to fields and strains, for 3 phases, in our DFT code (95 atoms): 82 s on one H100.", "the phases relaxed again in LDA, in our DFT code, with steps from PET-MAD (95 atoms): 130 s on 8 vCPUs (AMD EPYC).", "LDA relaxations and responses to fields and strains, for 3 phases, in our DFT code (95 atoms): 70 s on one H100.", "HSE06 single points in our DFT code, with a search for lower electronic states (95 atoms): 23 s on one H100."]}